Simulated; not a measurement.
{"property": "core-level binding energies and their shifts (XPS)", "surface": "bare Mo(110)", "species": "SiH3(NiPr2) ((diisopropylamino)silane), after a reaction on the surface. It is split into C6H16NSi (bonded to the surface's Mo) and H (bonded to the surface's Mo). Within the adsorbate 1 Si–H bond opened.", "structure_from": "r²SCAN+rVV10 in our DFT code relaxed it, after a search with a learned potential. That search was for the whole adsorbate and met this product on the way, so other products may lie lower, and the barrier to it wasn't calculated. In that functional it lies at -3.79 eV from the clean slab and the free adsorbate.", "series": ["Core levels of the products of the adsorption of the monoaminosilanes on bare Mo(110), changing the amino group", "Core levels of the products of the adsorption of SiH3(NiPr2) on the close-packed faces of bare metals, changing the metal", "Core levels of the products of the adsorption of SiH3(NiPr2) on the metals, nitrides and oxides that meet in selective deposition, changing the surface"], "slab": "The slab was cut from the bulk crystal, with 4 atomic layers. The lowest 2 are held at the bulk's places. Here its cell has 64 Mo, Si, 17 H, 6 C and N in all, on 1.12 nm², which makes 0.89 of the added species per nm².", "definition": "A binding energy is the energy that takes one electron out of that atom's core shell, with the other electrons relaxed and the nuclei held, as in the main line of an X-ray photoelectron spectrum (XPS). It counts from the Fermi level. For a shift from a gas, the clean face's work function is added. A shift is this line less the other, so that a positive one is a higher binding energy. Its initial-state part is the change in the depth of the shell's Kohn–Sham level without a hole, and its final-state part is the rest, which is negative where the hole is better screened. Satellites, multiplets and vibrations are left out.", "method": "Plane-wave PAW DFT in VASP 6.6.1, in r²SCAN, RPBE and PBEsol, all on that one structure, with a cutoff of 450 eV, real-space projectors, Gaussian smearing of 0.15 eV, a Γ-centred 3×3 mesh, and the Coulomb kernel cut off across the vacuum. The PAW files are Mo_sv, Si_GW, H, C and N_GW. Each energy is the difference of two self-consistent total energies, with and without the hole (ΔSCF). The hole is spherical and has no spin, and the rest of the core is frozen. The runs have no spin. The electron goes to the Fermi level. Our own classical correction, for a charge and its mirror image with the calculated dipole, takes out the repulsion of the hole's periodic images. Charges are Bader's, from critic2, and count the hole's own. They're only a rough guide to a shift, since a hole makes its atom's basin swell, and the border between two atoms of one element moves easily. So a species' gain of Bader electrons overstates what the hole draws from the slab, most of all where its atom is bonded to the surface. A bond here is a distance within about 0.4 Å of the sum of two covalent radii. For H that is 0.3 Å, so a line's fragment may be named without an H that bridges to the surface.", "scale": "The calculation gives only differences, so each functional is made to match one measured line of each element, which no shift depends on: Si 2p3/2 at 107.1 eV in SiH4 gas (our estimate from the 107.3 eV that Ozaki et al., 2016 give for Si 2p, which we take for the doublet's centre); N 1s at 405.52 eV in NH3 gas (as given by Jana and Herbert, 2023); C 1s at 290.84 eV in CH4 gas (as given by Wang and Chong, 2025); Mo 3d5/2 at 227.9 eV from the Fermi level in molybdenum (as given by the X-Ray Data Booklet).", "known_errors": "Our lab check was on faces of metals, clean and with atoms or small molecules. r²SCAN missed 19 measured shifts of the substrate's own top atoms by 0.07 eV on average, or 20% of their mean size (RPBE by 0.06 eV and PBEsol by 0.06 eV), and by 0.1 at most, and had the right sign in 15 of the 15 of 0.2 eV or more. It missed 34 binding energies by 0.20 eV on average, or 0.05% (RPBE by 0.26 eV and PBEsol by 0.27 eV), and by 0.7 at most. In a change of those from one species or surface to another it missed by 0.29 eV, or 23% of the changes' mean size. That met our own marks. It had no case like this one, with such a species on this sort of substrate, so these values' errors may be larger. On the molecules by which we chose the PAW files, r²SCAN's shifts differed on average from those of all-electron PySCF, whose whole core relaxes, by 0.18 eV for Si (7%; 6 molecules; 0.11 eV in the final-state part alone), 0.04 eV for N (1%; 8 molecules; 0.02 eV in the final-state part alone), 0.05 eV for C (1%; 10 molecules; 0.03 eV in the final-state part alone) and 0.17 eV for Mo (3%; 4 molecules; 0.04 eV in the final-state part alone). In tests on Al, Cu or Ru, a line moved by 0.02 eV on average and 0.07 at most with the holes twice as far apart, at the same coverage (6 holes, in PBEsol); by 0.01 eV on average and 0.02 at most with a finer k-mesh (6 holes, in PBEsol); by 0.04 eV on average and 0.14 at most with a cutoff of 600 eV and exact projectors (6 holes, in r²SCAN). At the top of a tall species the holes' distance moved one by 0.11 eV. No thicker slab of a metal was tested. No shift of a surface species from a free molecule was checked against measurements, and such a one also has the error of the face's vacuum level. The lines are for this coverage, and include the field of the species in the other cells. In three PBEsol tests outside metals, a quarter of the coverage moved a line by 0.14 to 0.37 eV, or 14 to 27% of the species' change to the vacuum level. A line also depends on its structure: bonds 0.02 Å shorter moved one molecule's Hf 4f by 0.22 eV.", "substrate": {"about": "Its own lines are of a hole in a supercell of 64 atoms of the bulk crystal, at the slab's calculated lattice. The scales' crystals have lattices of their own, so even a pure metal's line can differ a little from the one that sets its scale.", "binding_energy_eV": {"Mo 3d5/2": {"r²SCAN": 227.9, "RPBE": 227.9, "PBEsol": 227.9}}, "clean_face's_work_function_eV": {"r²SCAN": 4.63, "RPBE": 4.45, "PBEsol": 4.74}, "work_function_with_the_species_in_r²SCAN_eV": 3.9}, "lines": [{"line": "Si 2p3/2", "atom": "Si1", "which_is": "Si in C6H16NSi, bonded to 2 H and N, and to 3 Mo of the surface", "atoms_like_it_with_itself": 1, "bond_lengths_ang": {"H": [1.7, 1.71], "N": [1.7], "surface Mo": [2.49, 2.52, 2.53]}, "height_over_the_clean_face's_outermost_heavy_atom_ang": 1.9, "binding_energy_eV": {"r²SCAN": 99.93, "RPBE": 99.97, "PBEsol": 100.01}, "shifts": [{"from": "free SiH3(NiPr2)'s Si bonded to 3 H and N", "eV": {"r²SCAN": -1.85, "RPBE": -1.93, "PBEsol": -1.63}, "initial-state_part_in_r²SCAN_eV": 1.37, "final-state_part_in_r²SCAN_eV": -3.22}], "in_r²SCAN": {"bader_charge_without_and_with_the_hole_e": [1.44, 0.63], "species'_gain_of_bader_electrons_with_the_hole": 1.12, "correction_for_the_hole's_images_already_included_eV": 0.0}}, {"line": "N 1s", "atom": "N2", "which_is": "N in C6H16NSi, bonded to 2 C and Si", "atoms_like_it_with_itself": 1, "bond_lengths_ang": {"C": [1.47, 1.47], "Si": [1.7]}, "height_over_the_clean_face's_outermost_heavy_atom_ang": 3.5, "binding_energy_eV": {"r²SCAN": 397.94, "RPBE": 398.0, "PBEsol": 398.12}, "shifts": [{"from": "free SiH3(NiPr2)'s N bonded to 2 C and Si", "eV": {"r²SCAN": -1.05, "RPBE": -1.14, "PBEsol": -0.95}, "initial-state_part_in_r²SCAN_eV": 1.18, "final-state_part_in_r²SCAN_eV": -2.23}], "in_r²SCAN": {"bader_charge_without_and_with_the_hole_e": [-1.55, -1.35], "species'_gain_of_bader_electrons_with_the_hole": 0.66, "correction_for_the_hole's_images_already_included_eV": -0.1}}, {"line": "C 1s", "atom": "C3", "which_is": "C in C6H16NSi, bonded to H, N and 2 C", "atoms_like_it_with_itself": 2, "bond_lengths_ang": {"H": [1.09], "N": [1.47], "C": [1.53, 1.53]}, "height_over_the_clean_face's_outermost_heavy_atom_ang": 4.5, "doubt": "With a hole in every cell the work function is under 2 eV, so the species probably draws too many electrons. In one such test, putting the holes twice as far apart cut those by 30%, and the line by 0.11 eV. The hole draws much of an electron from the slab, although it lies over 4 Å above the surface. That state may be weak in a spectrum, whose main line would then lie higher.", "binding_energy_eV": {"r²SCAN": 286.0, "RPBE": 286.04, "PBEsol": 286.04}, "shifts": [{"from": "free SiH3(NiPr2)'s C bonded to H, N and 2 C", "eV": {"r²SCAN": -0.72, "RPBE": -0.8, "PBEsol": -0.65}, "initial-state_part_in_r²SCAN_eV": 0.8, "final-state_part_in_r²SCAN_eV": -1.52}], "in_r²SCAN": {"bader_charge_without_and_with_the_hole_e": [0.42, -0.69], "species'_gain_of_bader_electrons_with_the_hole": 0.52, "correction_for_the_hole's_images_already_included_eV": -0.21}}, {"line": "C 1s", "atom": "C4", "which_is": "C in C6H16NSi, bonded to 3 H and C", "atoms_like_it_with_itself": 4, "bond_lengths_ang": {"H": [1.09, 1.09, 1.09], "C": [1.53]}, "height_over_the_clean_face's_outermost_heavy_atom_ang": 4.0, "doubt": "The hole draws much of an electron from the slab, although it lies over 4 Å above the surface. That state may be weak in a spectrum, whose main line would then lie higher.", "binding_energy_eV": {"r²SCAN": 284.64, "RPBE": 284.7, "PBEsol": 284.61}, "shifts": [{"from": "free SiH3(NiPr2)'s C bonded to 3 H and C", "eV": {"r²SCAN": -1.03, "RPBE": -1.12, "PBEsol": -0.99}, "initial-state_part_in_r²SCAN_eV": 0.66, "final-state_part_in_r²SCAN_eV": -1.69}], "in_r²SCAN": {"bader_charge_without_and_with_the_hole_e": [-0.01, -1.1], "species'_gain_of_bader_electrons_with_the_hole": 0.47, "range_of_the_like_atoms'_initial-state_shifts_from_this_one_eV": [0.0, 0.11], "correction_for_the_hole's_images_already_included_eV": -0.14}}, {"line": "Mo 3d5/2", "atom": "Mo5", "which_is": "surface Mo bonded to H and 10 Mo, and to Si of the species", "atoms_like_it_with_itself": 3, "bond_lengths_ang": {"H": [1.84], "Mo": "2.68 to 3.21", "species Si": [2.52]}, "height_over_the_clean_face's_outermost_heavy_atom_ang": 0.1, "binding_energy_eV": {"r²SCAN": 227.66, "RPBE": 227.65, "PBEsol": 227.64}, "shifts": [{"from": "the substrate's own line", "eV": {"r²SCAN": -0.24, "RPBE": -0.25, "PBEsol": -0.25}, "initial-state_part_in_r²SCAN_eV": -0.16, "final-state_part_in_r²SCAN_eV": -0.08}], "in_r²SCAN": {"bader_charge_without_and_with_the_hole_e": [0.17, -0.32], "range_of_the_like_atoms'_initial-state_shifts_from_this_one_eV": [-0.11, 0.0], "correction_for_the_hole's_images_already_included_eV": 0.0}}, {"line": "Mo 3d5/2", "atom": "Mo6", "which_is": "surface Mo bonded to H and 10 Mo", "atoms_like_it_with_itself": 2, "bond_lengths_ang": {"H": [1.93], "Mo": "2.66 to 3.14"}, "height_over_the_clean_face's_outermost_heavy_atom_ang": 0.0, "binding_energy_eV": {"r²SCAN": 227.72, "RPBE": 227.7, "PBEsol": 227.7}, "shifts": [{"from": "the substrate's own line", "eV": {"r²SCAN": -0.18, "RPBE": -0.2, "PBEsol": -0.2}, "initial-state_part_in_r²SCAN_eV": -0.09, "final-state_part_in_r²SCAN_eV": -0.09}], "in_r²SCAN": {"bader_charge_without_and_with_the_hole_e": [0.1, -0.34], "range_of_the_like_atoms'_initial-state_shifts_from_this_one_eV": [0.0, 0.06], "correction_for_the_hole's_images_already_included_eV": 0.0}}], "agreement_of_the_functionals": {"shifts_whose_sign_they_agree_on": 6, "shifts_whose_sign_they_disagree_on": 0, "their_mean_span": "0.13 eV, or 16% of the shifts' mean size"}, "clean_face's_top_atoms'_binding_energies_in_r²SCAN_eV": ["Mo bonded to 10 Mo, 0.0 Å deep: 227.71", "Mo bonded to 14 Mo, 2.1 Å deep: 228.03"], "structure": {"about": "In Å, with z along the outward normal. The atoms with lines are numbered, and the rest of the species and the slab's nearest atoms follow.", "cell_ang": [[10.891, 0.0, 0.0], [-3.63, 10.268, 0.0], [0.0, 0.0, 23.0]], "atoms": ["Si1 0.00 0.00 0.00", "N2 0.46 0.04 1.64", "C3 0.04 1.04 2.63", "C4 0.31 2.46 2.16", "Mo5 -1.44 1.07 -1.78", "Mo6 -6.80 0.98 -1.85", "H -1.46 0.87 0.06", "H -0.67 -1.57 -0.03", "C 0.99 -1.86 3.15", "C 1.49 -0.94 2.04", "C 2.82 -0.27 2.39", "C -1.42 0.85 3.04", "H 0.79 -1.30 4.07", "H 0.08 -2.37 2.85", "H 1.75 -2.61 3.39", "H 1.67 -1.57 1.16", "H 2.73 0.36 3.27", "H 3.16 0.35 1.55", "H 3.58 -1.02 2.59", "H 0.66 0.86 3.52", "H -0.31 2.71 1.29", "H 1.35 2.59 1.87", "H 0.07 3.18 2.95", "H -1.60 -0.17 3.38", "H -1.69 1.54 3.84", "H -2.09 1.04 2.19", "Mo -0.46 -1.61 -1.84", "H -8.09 1.90 -0.75", "Mo 1.36 1.04 -1.86", "Mo -7.73 -0.28 -4.00", "Mo -5.92 2.28 -4.01", "Mo -5.93 -1.56 -1.86", "Mo -4.12 1.01 -1.85", "Mo -2.31 3.61 -1.85", "Mo -2.28 -0.29 -4.00", "Mo -0.47 2.30 -4.01", "Mo -7.76 3.57 -1.86", "Mo -8.62 -1.57 -1.85", "Mo -5.01 -0.28 -4.01", "Mo -3.19 2.28 -4.00", "Mo 0.39 3.60 -1.87", "Mo -8.62 2.31 -4.03", "Mo -5.01 3.55 -1.88", "Mo -3.22 -1.56 -1.88", "Mo 0.43 -0.26 -4.03", "Mo -3.18 6.11 -1.86", "Mo -5.93 6.12 -1.89"]}, "run_times": ["the ground state of a slab in VASP, in PBEsol and then RPBE and then r²SCAN (89 atoms): 2,355 s on 16 vCPUs (AMD EPYC).", "a core hole of a slab in VASP, in PBEsol and then RPBE and then r²SCAN, 6 runs (89 atoms): 2,621 to 4,589 s each on 16 vCPUs (AMD EPYC, Intel Xeon)."]}